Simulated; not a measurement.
{"formula": "C8H16CuN8Ni", "space_group": "P-1", "property": "magnetic ordering temperature, exchange couplings and magnons", "method": {"name": "r²SCAN+rVV10 fit to collinear orders' energies, with a classical Monte Carlo", "program": "The DFT code and UppASD 6.0.2", "known_error": "Our tests had too few crystals with such spins to give its error."}, "notes": ["These values belong to the calculated collinear order, which may well not be the real one, and another order would have others.", "The couplings are from the energies of collinear orders, with the relaxed crystal held. 14 runs were made, in cells of up to 68 atoms. The k-meshes have 16 to 20 points.", "This fit gave KCuF₃ five times its measured temperature, so with spins on Cu its temperatures may be far too high.", "The model leaves out anisotropy, which can hold a collinear order against a small gain.", "The Curie–Weiss temperature is much rougher than an ordering temperature, and can have the wrong sign where couplings compete.", "A coupling's neighbours are the number of such pairs that an atom of its first site has, on average.", "With the same couplings, quantum spins S would have mean-field and Curie–Weiss temperatures (S + 1)/S times as large as these classical ones.", "The remaining notes are on the crystal's structure and ground state.", "Without a U, the gap in r²SCAN+rVV10 of a compound with moments on an open d shell can be several times too narrow.", "r²SCAN+rVV10 can choose the wrong magnetic order, or give one to a crystal that really has none."], "caution": "Some of these results are doubtful; see the notes after them.", "values": {"curie_temperature_K": null, "mean_field_temperature_K": null, "curie_weiss_temperature_K": 0.092, "model_keeps_the_order": false, "magnon_bandwidth_meV": null, "mean_spins_with_what_they_induce_μB": {"Cu": 1.0}, "chief_couplings": [{"pair": "Cu–Cu", "distance_Å": 6.37, "neighbours": 2, "J_meV": 0.03}, {"pair": "Cu–Cu", "distance_Å": 6.92, "neighbours": 2, "J_meV": -0.02}, {"pair": "Cu–Cu", "distance_Å": 8.92, "neighbours": 2, "J_meV": 0.0}]}, "structure": {"cell": {"a": 6.367, "b": 6.923, "c": 7.831, "alpha": 105.86, "beta": 91.54, "gamma": 107.15}, "sites": [["Cu", "1a", 0, 0, 0], ["Ni", "1h", 0.5, 0.5, 0.5], ["C", "2i", 0.2265, 0.0621, 0.7009], ["C", "2i", 0.2971, 0.2752, 0.8415], ["C", "2i", 0.2824, 0.5773, 0.4033], ["C", "2i", 0.4032, 0.247, 0.3226], ["N", "2i", 0.1132, 0.2819, 0.951], ["N", "2i", 0.1621, 0.898, 0.7937], ["N", "2i", 0.1444, 0.6174, 0.3324], ["N", "2i", 0.3412, 0.0918, 0.2037], ["H", "2i", 0.0103, 0.6997, 0.1232], ["H", "2i", 0.0805, 0.0489, 0.617], ["H", "2i", 0.0751, 0.7555, 0.7061], ["H", "2i", 0.1594, 0.4041, 0.0662], ["H", "2i", 0.3025, 0.8807, 0.844], ["H", "2i", 0.3365, 0.4028, 0.7784], ["H", "2i", 0.357, 0.042, 0.6169], ["H", "2i", 0.4436, 0.2923, 0.9275]], "relaxed_in": "r²SCAN+rVV10", "starting_structure": "a measured one from the Crystallography Open Database"}, "ground_state": {"method": "r²SCAN+rVV10", "program": "dft", "energy_above_hull_meV_per_atom": 163, "magnetic_order": "ferromagnetic", "kind_of_order_is_decided_in_this_method": false}, "notes_on_the_results": {"notes": ["They are fitted to E = −Σ J e·e over pairs of unit vectors, so a positive J favours parallel spins. There are 5 couplings, out to 8.9 Å, which take in those of longer bonds. Of the couplings, 2 are too small to tell from none, and taken as none. The fit misses the energies by 0.00 meV per spin, where those energies span 0.11 meV per spin.", "All of one atom's couplings add up to: Cu +0.02 meV.", "Cooled in UppASD, the model ends in another collinear order, 0.04 meV per spin below this order. That gain is 78.6% of the cooled state's energy. In that state the Cu–Cu pairs at 6.92 Å that are parallel in this order have a mean cosine of −1.00, and the Cu–Cu pairs at 8.92 Å that are parallel in this order have a mean cosine of −1.00.", "In a classical Monte Carlo (UppASD) the cooled state orders at 0.26 K, against 0.43 K in mean field. Since that state isn't the collinear order that was calculated, neither of its temperatures is given as a value.", "The remaining notes are on the crystal's structure and ground state.", "Its volume ends 8% smaller than in the measured structure from which it began. The calculation leaves out thermal and zero-point expansion.", "The magnetic order is undecided, since the lowest states are too close to rank with confidence.", "The gap depends on the order: in r²SCAN+rVV10 and on the same k-points, another state, with opposed spins and no net moment, has a gap that is 0.06 eV wider."]}, "run_times": {"this_property": ["r²SCAN+rVV10 single point, 14 runs (68 atoms, spin-polarised): from 15 s (16 k-points) to 23 s (18 k-points) on 16 vCPUs (AMD EPYC), summing to 4.4 min.", "UppASD, classical Heisenberg Monte Carlo temperature scan with the model's ground state (1 spin and 3 couplings per cell, supercells of some thousands of spins): 28 s on 16 vCPUs (AMD EPYC).", "Together these used 78 vCPU-minutes."]}}